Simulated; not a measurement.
{"formula": "CsLiN2H4S2O6", "space_group": "P-1", "property": "Seebeck coefficient against doping and temperature", "of": {"carriers": "holes"}, "method": {"name": "Boltzmann equation at a constant relaxation time, on r²SCAN's bands with spin–orbit coupling", "program": "The DFT code and BoltzTraP2 26.3.1", "known_error": "In our only tests with gaps over 1 eV in r²SCAN, on three oxides and TiCoSb, whose gaps reach 2.2 eV, it fell short of all 14 measured coefficients, typically by a third. Our checks add no k-points between the lines that a note describes, so a value can occasionally be off by several times what they show, above all where many bands cross near an edge, as in a supercell."}, "notes": ["Each mass is that of one parabolic band with as many holes and the same conductivity or Seebeck coefficient.", "The values without an axis are for grains of all orientations side by side. In so low a symmetry the axes are the conductivity's principal ones, which are found anew at each doping and temperature.", "While one sign of carrier conducts, the coefficient depends on how the relaxation time changes with energy, and not on its length. The second set of values has scattering in proportion to the density of states, which in doped crystals missed measurements by more, nearly always falling short, and sometimes had the wrong sign.", "Doping only moves the Fermi level in the static crystal's bands, which is crude at 10²¹ per cm³. Phonon drag and polarons are left out, and whether the crystal can be so doped or so heated isn't calculated.", "The remaining notes are on the crystal's structure and ground state.", "The gap in r²SCAN is typically 20 to 30% too narrow, by our tests."], "caution": "Some of these results are doubtful; see the notes after them.", "values": {"net_doping_per_cm3": [1e+18, 1e+19, 1e+20, 1e+21], "seebeck_coefficient_microvolt_per_K": {"300 K": [726, 527, 329, 133], "600 K": [788, 589, 391, 194], "900 K": [822, 624, 425, 227]}, "seebeck_coefficient_with_scattering_by_density_of_states_microvolt_per_K": {"300 K": [706, 507, 308, 101], "600 K": [756, 558, 359, 159], "900 K": [793, 594, 396, 197]}, "seebeck_coefficient_by_axis_microvolt_per_K": {"best conducting": {"300 K": [717, 518, 319, 115], "600 K": [772, 574, 375, 177], "900 K": [809, 610, 412, 214]}, "second": {"300 K": [767, 569, 376, 219], "600 K": [837, 639, 440, 240], "900 K": [856, 658, 459, 259]}, "third": {"300 K": [794, 596, 400, 220], "600 K": [839, 640, 442, 241], "900 K": [854, 656, 457, 256]}}, "conductivity_over_relaxation_time_1e18_per_ohm_m_s": {"300 K": [0.003, 0.03, 0.29, 2.5], "600 K": [0.0018, 0.018, 0.18, 1.6], "900 K": [0.0012, 0.012, 0.12, 1.1]}, "conductivity_over_relaxation_time_by_axis_1e18_per_ohm_m_s": {"best conducting": {"300 K": [0.0076, 0.076, 0.75, 6.2], "600 K": [0.0042, 0.042, 0.41, 3.5], "900 K": [0.0026, 0.026, 0.26, 2.4]}, "second": {"300 K": [0.00086, 0.0086, 0.085, 0.86], "600 K": [0.00082, 0.0082, 0.082, 0.82], "900 K": [0.00068, 0.0068, 0.068, 0.66]}, "third": {"300 K": [0.00044, 0.0044, 0.044, 0.46], "600 K": [0.00045, 0.0045, 0.045, 0.45], "900 K": [0.00037, 0.0037, 0.037, 0.36]}}, "fermi_level_below_the_valence_band_top_eV": {"300 K": [-0.17, -0.11, -0.05, 0.02], "600 K": [-0.39, -0.27, -0.15, -0.02], "900 K": [-0.63, -0.45, -0.27, -0.09]}, "conductivity_mass_in_electron_masses": {"300 K": [9.5, 9.5, 9.6, 11], "600 K": [16, 16, 16, 18], "900 K": [23, 23, 23, 25]}, "seebeck_mass_in_electron_masses": {"300 K": [6.0, 6.0, 5.9, 5.2], "600 K": [4.9, 4.9, 4.8, 4.5], "900 K": [4.3, 4.2, 4.2, 4.0]}, "highest_power_factor_over_relaxation_time_1e10_W_per_m_K2_s": {"300 K": 5.0, "600 K": 6.0, "900 K": 5.8}, "doping_at_that_power_factor_per_cm3": {"300 K": 5e+20, "600 K": 1e+21, "900 K": 1e+21}, "seebeck_coefficient_at_that_power_factor_microvolt_per_K": {"300 K": 187, "600 K": 194, "900 K": 227}, "gap_of_these_bands_eV": 6.18}, "structure": {"cell": {"a": 5.524, "b": 7.889, "c": 9.917, "alpha": 75.34, "beta": 76.34, "gamma": 87.4}, "sites": [["Cs", "2i", 0.1919, 0.2514, 0.0885], ["Li", "2i", 0.3537, 0.1123, 0.7092], ["N", "2i", 0.1352, 0.605, 0.3489], ["N", "2i", 0.1507, 0.8444, 0.5512], ["H", "2i", 0.0224, 0.4655, 0.6391], ["H", "2i", 0.1099, 0.7731, 0.4857], ["H", "2i", 0.1926, 0.9708, 0.4945], ["H", "2i", 0.2827, 0.5244, 0.3606], ["S", "2i", 0.1976, 0.7429, 0.1882], ["S", "2i", 0.3941, 0.7595, 0.6127], ["O", "2i", 0.0237, 0.1481, 0.8138], ["O", "2i", 0.2439, 0.6482, 0.0764], ["O", "2i", 0.3234, 0.5784, 0.6866], ["O", "2i", 0.3858, 0.2271, 0.507], ["O", "2i", 0.4173, 0.8417, 0.1849], ["O", "2i", 0.4265, 0.867, 0.708]], "relaxed_in": "r²SCAN", "starting_structure": "a measured one from the Crystallography Open Database"}, "ground_state": {"method": "r²SCAN", "program": "dft", "energy_above_hull_meV_per_atom": 73, "magnetic_order": "none"}, "notes_on_the_results": {"notes": ["The holes are so heavy that they may hop rather than move in bands, which the calculation assumes.", "The bands have a gap of 6.18 eV, against a gap of 6.18 eV without spin–orbit coupling.", "Within 0.3 eV of their top, the valence bands have maxima at the zone-boundary point k = (0, 0.5, 0.5) (one valley), at the zone-boundary point k = (0, 0, 0.5) (one valley, 0.08 eV lower), at the zone-boundary point k = (0, 0, 0.5) (one valley, 0.11 eV lower), at the zone-boundary point k = (0, 0.5, 0.5) (one valley, 0.24 eV lower) and further off at other points. Here k is in the reciprocal axes of the conventional cell. Valleys with a barrier of under 15 meV between them count as one. Where two bands cross, the interpolation can make the crossing look like a valley.", "The sums count the calculated bands' states within 1.2 eV of the band edges, with BoltzTraP2's limit on the Fermi function's argument (fd._FD_XMAX) set to 60. For the second set, our script finds the mean squared velocity at each energy in bins of 0.005 meV, on up to eight randomly shifted k-meshes.", "BoltzTraP2 interpolated the bands from 556 k-points that symmetry leaves distinct, and misses further points near the edges by about 1 meV. The crystal's lattice planes lie up to 9.3 Å apart, so each k-point near a band edge was put on a line of 12 across the zone, at right angles to those planes. As a check, the sums were repeated with lines of half as many, and with a Fourier series that is smoother from one line to the next, each time with other random shifts. That changes the given tables of Seebeck coefficients and conductivities by 2% or less, with a coefficient's size taken as at least 86 μV/K and at most 500.", "The highest power factor is sought among the dopings of 10¹⁷ to 10²¹ per cm³ that give the coefficient the carriers' own sign, and leave the Fermi level within 0.5 eV of the gap. At 600 and 900 K it is still rising at one of those limits."]}, "run_times": {"this_property": ["r²SCAN+SOC single point with band energies, 3 runs (32 atoms, 24 k-points): from 33 s (bands at 50 k-points) to 68 s (bands at 43 k-points) on 16 vCPUs, summing to 2.5 min.", "r²SCAN+SOC single point with band energies, 2 runs (32 atoms, 24 k-points, bands at 199 k-points): 1.9 to 3.0 min each on 16 vCPUs (Intel Xeon).", "BoltzTraP2, band interpolation and Boltzmann transport, 3 runs (32 atoms, 10 bands): from 14 s to 15 s (both of those: 556 irreducible k-points) on 4 vCPUs (AMD EPYC), summing to 43 s.", "BoltzTraP2, band interpolation and search for valleys (32 atoms, 10 bands, 164 irreducible k-points): 2 s on 4 vCPUs (AMD EPYC).", "Together these used 2.0 vCPU-hours."]}}